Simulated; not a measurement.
{"formula": "FePaF6", "space_group": "Immm", "property": "electric field gradients and quadrupole couplings", "method": {"name": "r²SCAN+U (U = 2.5 eV on Fe)", "program": "dft", "known_error": "In our tests on 74 crystals, none a known magnet or with a U, 83 quadrupole couplings lay typically 10% from the measured ones, but small ones can be far off, and in four salts with nearly degenerate d orbitals Fe's Mössbauer splittings were mostly 1.6 to 3 times too large."}, "notes": ["The gradients are for atoms at rest. Vzz is the tensor's principal value of largest size. A site's number counts its element's sites in the structure's order.", "Spin–orbit coupling is left out, which can move the gradients at and beside Pa. In our tests it moved some heavy elements' by next to nothing, and Bi's in Bi₂Se₃ by over half.", "The gradients are those of the magnetic state, whose order, uneven filling of the orbitals or slight distortion can give a site a gradient or an asymmetry that the structure's symmetry forbids. Where it makes a site's atoms differ, the largest is given.", "The remaining notes are on the crystal's structure and ground state.", "Few compounds of Pa have been made, so a missing competing phase is likelier than usual.", "A partly filled 5f shell has several states in r²SCAN, and a calculation can end in one that is up to 0.1 eV per atom above the lowest, with another gap and another ranking of the magnetic orders.", "r²SCAN puts the filled 5f levels of protactinium too high and the empty ones too low, so the real gap may be much wider than r²SCAN's, as it was by 1.5 to 2 eV in our tests of three dioxides.", "With spin–orbit coupling a gap in r²SCAN+U is usually too narrow, so it needn't be nearer the real one than the gap without.", "r²SCAN+U can choose the wrong magnetic order, or give one to a crystal that really has none.", "With a U, an order of the d orbitals can distort a crystal far more than it really does."], "caution": "The crystal's structure or ground state is in some doubt; see the notes after the results.", "values": {"sites": {"Fe": {"Vzz_1e21_V_per_m2": 20.8, "asymmetry": 0.06}, "Pa": {"Vzz_1e21_V_per_m2": null}, "F1": {"Vzz_1e21_V_per_m2": 5.69, "asymmetry": 0.12, "Vzz_axis": "along c (along its bonds to Fe and Pa)"}, "F2": {"Vzz_1e21_V_per_m2": 6.09, "asymmetry": 0.08, "Vzz_axis": "along its bonds to Fe and Pa"}}}, "structure": {"cell": {"a": 5.952, "b": 6.096, "c": 8.567}, "sites": [["Fe", "2a", 0, 0, 0], ["Pa", "2c", 0.5, 0.5, 0], ["F", "4i", 0, 0, 0.2444], ["F", "8n", 0.2381, 0.2439, 0]], "relaxed_in": "r²SCAN+U (U = 2.5 eV on Fe)", "starting_structure": "a guess, made by putting other elements into a known structure and scaling its cell"}, "ground_state": {"method": "r²SCAN+U", "program": "dft", "energy_above_hull_meV_per_atom": 65, "magnetic_order": "ferromagnetic"}, "notes_on_the_results": {"notes": ["In 10²¹ V/m², Vzz comes out as −3.94 (asymmetry 0.01) at Pa. That isn't given as a value, since the f shell may be partly filled, and this calculation can't be relied on for which of its orbitals are filled.", "By Löwdin's projections, F1's p orbital along the axis of Vzz holds 1.81 electrons, and the two across it 1.89 each on average; F2's p orbital along the axis of Vzz holds 1.81 electrons, and the two across it 1.90 each on average. These counts move charge from anions to cations, so they compare only between sites with like neighbours, and to about 0.03 electron. In our tests an imbalance of under 0.2 electron followed the gradient poorly.", "The remaining notes are on the crystal's structure and ground state.", "The crystal's relaxation began in space group Fm-3m with 8 atoms in the primitive cell, and didn't keep that symmetry.", "The lowest calculated mixture of competing phases rests on the fitted energy of Fe, with which that metal's compounds are usually off by 0.1 eV for each of its atoms, and seldom by over 0.3. Alloys and other metal-rich compounds of Fe are left out in r²SCAN+U, and one of them might lower the mixture.", "The ground state's moments on protactinium are the spins alone, without the orbital moments that spin–orbit coupling brings. The real moments on protactinium, and their order, may be quite different, or they may vanish.", "The electrons with a U may settle in several states, and this is the lowest that a search found in this cell."]}, "run_times": {"this_property": ["r²SCAN+U single point with electric field gradients (8 atoms, 288 k-points, spin-polarised): 69 s on 4 vCPUs (Intel Xeon).", "r²SCAN+U single point (8 atoms, 288 k-points, spin-polarised): 81 s on 4 vCPUs (Intel Xeon).", "Together these used 10 vCPU-minutes."]}}